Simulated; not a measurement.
{"formula": "Bi2Se3", "space_group": "R-3m", "property": "relaxed structure and ground state", "method": {"name": "HSEsol", "program": "dft", "in_general": "The crystal is relaxed with density functional theory in a plane-wave PAW code, using HSEsol, a hybrid of PBEsol with a quarter of exact exchange at short range, with spin. DFT starts from a learned potential's guess (PET-MAD or PET-OMat) where that lies near the starting structure, and from the starting structure too where the guess goes far. A few collinear magnetic orders are tried wherever a moment survives, and the relaxation keeps the starting symmetry unless such an order lowers it. All this is at 0 K, for perfectly ordered crystals, without zero-point energy, spin–orbit coupling, a Hubbard U or long-range dispersion forces. Here r²SCAN relaxes each crystal first and searches its magnetic orders. HSEsol then relaxes it again on a coarser k-mesh, and its energy is corrected to the usual mesh by the change that r²SCAN shows between the two. In HSE06, where we tested it, that leaves an error of about 2 meV per atom in an insulator, and up to 20 in a metal. Where both functionals give a crystal no moments and a gap of over 0.15 eV, and r²SCAN shows that the coarser mesh displaces its structure, that is corrected in the same way.", "caveats": ["Spin–orbit coupling, which is left out, may narrow or close this gap. In our tests on 266 insulators with bismuth, pooled over methods from PBE and r²SCAN to hybrids and G₀W₀, it took 0.45 eV off the gap in the median, and up to 1.7.", "HSEsol keeps HSE06's screening length, which HSE06's authors chose partly by its agreement with 13 solids' measured band gaps, and this crystal may have been among them."]}, "structure": {"cell": {"a": 4.111, "c": 29.279}, "sites": [["Bi", "6c", 0, 0, 0.3988], ["Se", "3a", 0, 0, 0], ["Se", "6c", 0, 0, 0.2153]], "relaxed_in": "HSEsol", "starting_structure": "a measured one from the Crystallography Open Database", "before_relaxation": {"space_group": "R-3m", "cell": {"a": 4.143, "c": 28.636}, "sites": [["Bi", "6c", 0, 0, 0.4008], ["Se", "3a", 0, 0, 0], ["Se", "6c", 0, 0, 0.2117]]}}, "values": {"volume_Å3_per_atom": 28.56, "density_g_per_cm3": 7.61, "formation_energy_eV_per_atom": -0.395, "band_gap_eV": 0.77, "least_direct_gap_eV": 0.77, "magnetic_order": "none"}, "measured": ["Measured at an unlisted temperature: a = 4.143 Å and c = 28.636 Å (Nakajima, Journal of Physics and Chemistry of Solids, 1963; COD 9011965). The relaxed volume is 0.7% larger. In the measured cell, the relaxed fractional coordinates put every atom within 0.11 Å of its measured place."], "notes_on_the_results": {"notes": ["Relaxed Bi₂Se₃: space group R-3m, 5 atoms in the primitive cell, 28.56 Å³ per atom, 7.61 g/cm³", "Neighbours: Bi has 6 Se (3 at 2.83 and 3 at 3.05 Å) [BiSe₆ octahedron, angles 85 to 93°]. Se1 has 6 Bi at 3.05 Å. Se2 has 3 Bi at 2.83 Å.", "The strongest bonds, judged by their lengths, form layers, and the shortest contact between those is Se–Se at 3.71 Å.", "Formation energy: −0.395 eV per atom, from rhombohedral Bi (space group R-3m) and trigonal Se (space group P3_121).", "Magnetism: no moments.", "r²SCAN had relaxed the crystal to 30.32 Å³ per atom.", "Band gap (HSEsol): 0.77 eV, direct, at Γ. Spin–orbit coupling, which is left out, may narrow or close this gap. In our tests on 266 insulators with bismuth, pooled over methods from PBE and r²SCAN to hybrids and G₀W₀, it took 0.45 eV off the gap in the median, and up to 1.7. On this structure r²SCAN's gap is 0.68 eV, and direct."]}, "run_times": {"this_calculation": ["r²SCAN single point (5 atoms, 100 k-points, spin-polarised): 11 s on 4 vCPUs (Intel Xeon).", "r²SCAN relaxation, 2 runs (5 atoms): 31 s (121 k-points, 9 steps) and 50 s (338 k-points, 7 steps) on 4 vCPUs (Intel Xeon).", "HSEsol relaxation (5 atoms, 169 k-points, 8 steps): 18 min on 16 vCPUs (Intel Xeon).", "r²SCAN single point, 2 runs (5 atoms): 4 s (169 k-points) and 7 s (392 k-points) on 4 vCPUs (Intel Xeon).", "r²SCAN single point with band energies, 2 runs (5 atoms, 200 k-points): 17 s (bands at 7 k-points) and 41 s (bands at 104 k-points) on 4 vCPUs (Intel Xeon).", "HSEsol single point with band energies (5 atoms, 121 k-points, bands at 4 k-points): 54 s on 16 vCPUs (Intel Xeon).", "Together these used 5.2 vCPU-hours."]}}